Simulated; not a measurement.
{"material": "RhPb on Si(001)", "family": "metallic compounds on silicon and germanium", "design": {"semiconductor": "Si", "face": "(001)", "contact": "RhPb"}, "name": "RhPb on Si(001)", "semiconductor": "Si", "semiconductor_face": "(001)", "contact": "RhPb", "contact_structure": "relaxed from COD 1537877", "contact_space_group": "P6/mmm", "spin": "none, so any magnetic order is left out", "terminating_element": null, "segregated_element": null, "method": "Periodic cells of alternating semiconductor and contact, each with two interfaces and its own orientation of the contact, which takes the strain. The learned potential PET-MAD chose each cell's endings and arrangement. Our DFT code then relaxed all but the semiconductor's middle in r²SCAN (PAW, 480 eV). A barrier joins r²SCAN's Fermi level to the bulk's HSE06 band edges through the electrostatic potential in that middle, with spin–orbit coupling in the valence edge. It and the interface energy are means of the cell's two interfaces. The interface energy is against the bulk semiconductor and the strained contact, whose strain energy is the learned potential's, at the chemical potentials given, which are in the middle of any range that is left free, and against the pure element for any added atoms. That with no reservoir has each cell at the potentials that favour it least, of those that the two crystals allow. A relaxation has settled once its forces are under 0.12 eV/Å and the next step promises under 0.03 eV, or once they are under 0.35 eV/Å and two steps have gained under 0.03 eV.", "check_against_measurements": {"summary": "This method failed its comparison with measurements on such contacts. Against published barriers of 12 compound contacts on Si and Ge, half of them sputtered nitrides and most with one reading, it was 0.30 eV off (root mean square). The difference between two contacts was 0.36 eV off, which is worse than the 0.26 eV of predicting none, and had the right sign in only 7 of 18 pairs that differ by 0.2 eV or more. Three of the nitrides, including the worst miss, had an amorphous layer at the interface, which the calculation lacks, but it fails without them too. SiGe and interface energies are unchecked. So these values are this method's, and aren't known to be a real contact's.", "properties": {}}, "notes": ["every interface is clean and at 0 K; the search lets the outer 3 to 4 Å of each crystal mix, which for a reactive metal can take up most or all of the contact, as that may be only 11 Å thick", "the search is short and can miss the lowest arrangement, and the barriers have no image lowering or band bending", "the k-mesh is shifted to leave out the zone's centre, so states at a band's very edge aren't sampled; a negative barrier means that the Fermi level lies in the band, and its size is rough", "VASP supplied the band edges' small steps from the k-mesh to the true extrema, and the spin–orbit shift"], "caution": "Some of these results are doubtful; see the notes after them.", "electron_barrier_eV": 0.67, "hole_barrier_eV": 0.44, "hse06_band_gap_eV": 1.12, "interface_energy_J_per_m2": -0.33, "interface_energy_with_no_reservoir_J_per_m2": -0.2, "values_are": "means over the cells", "cells_without_a_result": 0, "barrier_standard_error_eV": 0.11, "barrier_standard_error_is": "from these cells' scatter", "chemical_potentials_against_the_elements_eV": {"Si": 0.0, "Rh": -0.15, "Pb": -0.15}, "cells": [{"contact_face": "(10-10)", "contact_strains_percent": [-2.4, -4.7], "area_angstrom2": 118.4, "formula": "Pb45Rh59Si136", "electron_barrier_eV": 0.56, "hole_barrier_eV": 0.56, "interface_energy_J_per_m2": -0.39, "depth_of_the_deepest_atom_whose_bonding_differs_from_the_bulks_angstrom": 5.4, "k_mesh": [6, 2, 1], "largest_force_eV_per_angstrom": 0.051, "relaxation_settled": true, "thickest_mixed_layer_angstrom": 4.8, "contact_atoms": 104, "contact_atoms_over_3.6_angstrom_from_the_semiconductors": 55, "structure_from_the_learned_potential": {"lattice_angstrom": [[3.846, 3.846, 0.0], [-15.386, 15.386, 0.0], [-5.422, 4.592, 39.541]], "species": ["Rh", "Pb", "Pb", "Pb", "Pb", "Pb", "Rh", "Rh", "Rh", "Rh", "Pb", "Pb", "Pb", "Pb", "Rh", "Si", "Pb", "Si", "Rh", "Rh", "Rh", "Rh", "Rh", "Si", "Rh", "Si", "Si", "Si", "Rh", "Rh", "Si", "Si", "Rh", "Si", "Si", "Si", "Si", "Rh", "Si", "Si", "Si", "Si", "Rh", "Si", "Si", "Si", "Si", "Si", "Si", "Si", "Si", "Si", "Si", "Si", "Si", "Si", "Si", "Si", "Si", "Si", "Si", "Si", "Si", "Si", "Si", "Si", "Si", "Si", "Si", "Si", "Si", "Si", "Si", "Si", "Si", "Si", "Si", "Si", "Si", "Si", "Si", "Si", "Si", "Si", "Si", "Si", "Si", "Si", "Si", "Si", "Si", "Si", "Si", "Si", "Si", "Si", "Si", "Si", "Si", "Si", "Si", "Si", "Si", "Si", "Si", "Si", "Si", "Si", "Si", "Si", "Si", "Si", "Si", "Si", "Si", "Si", "Si", "Si", "Si", "Si", "Si", "Si", "Si", "Si", "Si", "Si", "Si", "Si", "Si", "Si", "Si", "Si", "Si", "Si", "Si", "Si", "Si", "Si", "Si", "Si", "Si", "Si", "Si", "Si", "Si", "Si", "Rh", "Si", "Rh", "Si", "Si", "Rh", "Si", "Rh", "Si", "Si", "Rh", "Si", "Rh", "Si", "Si", "Rh", "Rh", "Si", "Rh", "Si", "Si", "Rh", "Rh", "Rh", "Si", "Si", "Si", "Pb", "Si", "Rh", "Pb", "Pb", "Pb", "Si", "Pb", "Rh", "Rh", "Rh", "Rh", "Pb", "Pb", "Pb", "Pb", "Pb", "Pb", "Pb", "Pb", "Pb", "Pb", "Rh", "Rh", "Rh", "Rh", "Rh", "Rh", "Rh", "Rh", "Rh", "Rh", "Pb", "Pb", "Pb", "Pb", "Pb", "Pb", "Pb", "Pb", "Pb", "Pb", "Rh", "Rh", "Rh", "Rh", "Rh", "Pb", "Pb", "Pb", "Pb", "Pb", "Rh", "Rh", "Rh", "Rh", "Rh", "Rh", "Rh", "Rh", "Rh", "Rh", "Pb", "Pb", "Pb", "Pb", "Pb"], "cartesian_positions_angstrom": [[1.8, 3.753, -14.09], [-12.135, 13.36, -14.038], [-6.446, 8.073, -14.114], [-2.924, 5.025, -14.028], [-0.637, 2.337, -14.05], [-9.58, 10.848, -13.976], [-7.643, 12.758, -13.947], [-4.468, 9.916, -13.954], [-10.848, 15.922, -13.826], [-1.119, 7.112, -13.761], [-14.796, 14.908, -12.932], [-2.447, 9.088, -12.216], [-6.548, 10.979, -12.112], [-9.202, 13.934, -12.107], [-13.416, 17.309, -12.067], [-11.857, 15.605, -11.744], [0.73, 4.559, -11.66], [-0.159, 7.253, -11.591], [-7.785, 8.137, -11.648], [-2.054, 5.837, -11.44], [-6.365, 13.713, -11.296], [-4.998, 8.864, -11.158], [-9.737, 16.524, -11.084], [-11.238, 11.846, -10.846], [-1.775, 3.034, -10.748], [-4.142, 6.756, -10.796], [0.234, 1.887, -10.424], [-11.782, 17.704, -10.299], [-11.143, 13.966, -10.164], [-13.789, 15.35, -10.048], [-3.829, 10.465, -9.884], [-8.359, 9.418, -9.791], [-3.832, 4.735, -9.62], [-1.617, 5.709, -9.129], [-6.972, 13.605, -9.04], [-5.939, 9.482, -9.007], [1.53, 5.759, -8.83], [0.031, 3.847, -8.752], [-13.03, 13.296, -8.884], [-5.717, 5.91, -8.76], [-9.4, 13.335, -8.688], [1.966, 2.027, -8.653], [-7.478, 11.364, -8.474], [-5.179, 11.634, -8.077], [-9.804, 11.339, -7.518], [-1.818, 7.637, -7.642], [-2.115, 3.862, -7.584], [-13.456, 15.33, -7.534], [-9.57, 15.313, -7.426], [-5.678, 7.782, -7.38], [1.998, 3.988, -7.347], [-3.815, 11.557, -6.135], [-7.823, 11.492, -6.151], [-3.892, 3.859, -6.091], [-3.721, 7.699, -6.14], [0.089, -0.003, -6.089], [-0.041, 3.853, -6.152], [-7.72, 15.394, -6.031], [-11.54, 15.384, -6.152], [-7.693, 9.616, -4.76], [-7.693, 13.462, -4.76], [-3.846, 5.77, -4.76], [-3.846, 9.616, -4.76], [0.0, 1.923, -4.76], [0.0, 5.77, -4.76], [-11.539, 13.462, -4.76], [-11.539, 17.309, -4.76], [-1.923, 9.616, -3.4], [-5.77, 9.616, -3.4], [-1.923, 1.923, -3.4], [-1.923, 5.77, -3.4], [-13.462, 13.462, -3.4], [1.923, 1.923, -3.4], [-9.616, 9.616, -3.4], [-9.616, 13.462, -3.4], [-5.77, 7.693, -2.04], [-5.77, 11.539, -2.04], [-1.923, 3.846, -2.04], [-1.923, 7.693, -2.04], [-13.462, 15.386, -2.04], [1.923, 3.846, -2.04], [-9.616, 11.539, -2.04], [-9.616, 15.386, -2.04], [-3.846, 3.846, -0.68], [-3.846, 7.693, -0.68], [0.0, 0.0, -0.68], [0.0, 3.846, -0.68], [-7.693, 15.386, -0.68], [-11.539, 15.386, -0.68], [-7.693, 7.693, -0.68], [-7.693, 11.539, -0.68], [-3.846, 5.77, 0.68], [-3.846, 9.616, 0.68], [0.0, 1.923, 0.68], [0.0, 5.77, 0.68], [-11.539, 13.462, 0.68], [-11.539, 17.309, 0.68], [-7.693, 9.616, 0.68], [-7.693, 13.462, 0.68], [-1.923, 1.923, 2.04], [-1.923, 5.77, 2.04], [-13.462, 13.462, 2.04], [1.923, 1.923, 2.04], [-9.616, 9.616, 2.04], [-9.616, 13.462, 2.04], [-1.923, 9.616, 2.04], [-5.77, 9.616, 2.04], [-1.923, 3.846, 3.4], [-1.923, 7.693, 3.4], [-13.462, 15.386, 3.4], [1.923, 3.846, 3.4], [-9.616, 11.539, 3.4], [-9.616, 15.386, 3.4], [-5.77, 7.693, 3.4], [-5.77, 11.539, 3.4], [0.0, 0.0, 4.76], [0.0, 3.846, 4.76], [-7.693, 15.386, 4.76], [-11.539, 15.386, 4.76], [-7.693, 7.693, 4.76], [-7.693, 11.539, 4.76], [-3.846, 3.846, 4.76], [-3.846, 7.693, 4.76], [0.047, 1.925, 6.157], [-0.036, 5.771, 6.149], [-11.509, 13.442, 6.137], [-11.414, 17.302, 6.076], [-7.688, 9.582, 6.107], [-7.715, 13.468, 6.105], [-3.898, 5.776, 6.154], [-3.904, 9.658, 6.122], [-9.593, 13.466, 7.498], [-9.546, 17.265, 7.521], [-5.786, 13.424, 7.41], [-1.928, 1.926, 7.501], [-1.978, 5.86, 7.538], [-5.818, 9.478, 7.522], [-5.868, 6.021, 7.542], [-13.31, 17.172, 7.404], [2.47, 3.706, 8.635], [-6.104, 11.512, 8.709], [-9.551, 11.455, 8.79], [-2.518, 7.85, 8.801], [-9.661, 15.358, 8.944], [-13.147, 15.336, 8.877], [-2.163, 3.892, 8.872], [-5.522, 7.812, 9.229], [-3.399, 10.18, 9.767], [0.263, 0.504, 10.212], [-0.36, 7.311, 9.833], [-7.61, 14.848, 10.112], [1.401, 5.264, 10.044], [0.953, 2.853, 10.418], [-11.408, 15.181, 10.576], [-7.874, 11.29, 10.448], [-10.468, 13.076, 10.931], [-5.578, 13.249, 10.76], [-11.466, 17.459, 10.727], [-5.531, 10.452, 10.728], [-7.203, 8.752, 10.783], [-3.738, 7.03, 10.757], [-5.42, 5.278, 10.817], [-2.747, 4.949, 11.356], [-1.214, 3.196, 11.028], [-8.976, 16.402, 11.429], [2.468, 4.193, 12.02], [-0.505, 5.591, 11.468], [-8.265, 13.288, 11.74], [-13.245, 17.177, 12.167], [-5.523, 7.94, 12.156], [-13.49, 14.885, 11.581], [-6.428, 11.84, 12.509], [-0.574, 7.802, 12.673], [-3.487, 9.825, 12.776], [-9.884, 14.688, 12.876], [1.356, 6.138, 12.789], [-9.658, 11.137, 13.183], [-2.742, 6.404, 13.73], [0.23, 3.281, 13.776], [-6.197, 9.149, 14.008], [-11.039, 17.182, 13.906], [-12.209, 14.615, 13.459], [-6.923, 11.235, 14.664], [-9.944, 14.653, 15.226], [-4.276, 8.332, 15.015], [-2.797, 3.196, 15.495], [-11.812, 12.652, 15.392], [-8.667, 9.023, 15.436], [0.698, 0.555, 15.577], [-5.633, 5.962, 15.547], [-5.353, 9.842, 16.927], [-8.348, 12.896, 16.559], [-11.495, 16.035, 16.932], [0.889, 3.699, 16.842], [-2.232, 6.671, 16.876], [-5.979, 12.288, 17.953], [-8.903, 15.412, 17.823], [3.426, 3.172, 17.829], [0.226, 6.123, 17.98], [-2.896, 9.172, 18.025], [-7.879, 10.395, 17.691], [-10.794, 13.531, 17.905], [1.535, 1.259, 18.126], [-1.671, 4.188, 17.875], [-4.764, 7.265, 17.83], [-7.243, 7.924, 18.74], [-10.283, 10.998, 18.677], [-13.353, 14.044, 18.756], [-1.061, 1.749, 18.777], [-4.167, 4.802, 18.795], [-6.828, 11.45, 20.419], [-9.84, 14.424, 20.392], [2.371, 2.108, 20.547], [-0.715, 5.154, 20.452], [-3.758, 8.308, 20.479], [-8.726, 9.506, 20.412], [-11.796, 12.524, 20.415], [0.44, 0.146, 20.478], [-2.634, 3.268, 20.482], [-5.654, 6.409, 20.43], [-7.189, 7.988, 22.074], [-10.231, 11.023, 22.094], [-13.372, 14.034, 22.101], [-1.119, 1.674, 22.105], [-4.206, 4.772, 22.158], [-7.638, 10.575, 22.888], [-10.833, 13.494, 22.967], [1.385, 1.095, 23.041], [-1.719, 4.129, 23.071], [-4.724, 7.388, 22.956], [-5.726, 12.495, 23.149], [-8.93, 15.391, 22.934], [3.299, 3.028, 23.011], [0.188, 6.057, 22.966], [-2.816, 9.289, 22.944], [-5.243, 9.962, 24.047], [-8.302, 12.955, 24.029], [-11.443, 15.963, 23.952], [0.782, 3.59, 23.998], [-2.312, 6.62, 23.924]]}, "structure_relaxed_in_r2scan": {"lattice_angstrom": [[3.846, 3.846, 0.0], [-15.386, 15.386, 0.0], [-5.41, 4.589, 39.535]], "species": ["Rh", "Pb", "Pb", "Pb", "Pb", "Pb", "Rh", "Rh", "Rh", "Rh", "Pb", "Pb", "Pb", "Pb", "Rh", "Si", "Pb", "Si", "Rh", "Rh", "Rh", "Rh", "Rh", "Si", "Rh", "Si", "Si", "Si", "Rh", "Rh", "Si", "Si", "Rh", "Si", "Si", "Si", "Si", "Rh", "Si", "Si", "Si", "Si", "Rh", "Si", "Si", "Si", "Si", "Si", "Si", "Si", "Si", "Si", "Si", "Si", "Si", "Si", "Si", "Si", "Si", "Si", "Si", "Si", "Si", "Si", "Si", "Si", "Si", "Si", "Si", "Si", "Si", "Si", "Si", "Si", "Si", "Si", "Si", "Si", "Si", "Si", "Si", "Si", "Si", "Si", "Si", "Si", "Si", "Si", "Si", "Si", "Si", "Si", "Si", "Si", "Si", "Si", "Si", "Si", "Si", "Si", "Si", "Si", "Si", "Si", "Si", "Si", "Si", "Si", "Si", "Si", "Si", "Si", "Si", "Si", "Si", "Si", "Si", "Si", "Si", "Si", "Si", "Si", "Si", "Si", "Si", "Si", "Si", "Si", "Si", "Si", "Si", "Si", "Si", "Si", "Si", "Si", "Si", "Si", "Si", "Si", "Si", "Si", "Si", "Si", "Si", "Si", "Rh", "Si", "Rh", "Si", "Si", "Rh", "Si", "Rh", "Si", "Si", "Rh", "Si", "Rh", "Si", "Si", "Rh", "Rh", "Si", "Rh", "Si", "Si", "Rh", "Rh", "Rh", "Si", "Si", "Si", "Pb", "Si", "Rh", "Pb", "Pb", "Pb", "Si", "Pb", "Rh", "Rh", "Rh", "Rh", "Pb", "Pb", "Pb", "Pb", "Pb", "Pb", "Pb", "Pb", "Pb", "Pb", "Rh", "Rh", "Rh", "Rh", "Rh", "Rh", "Rh", "Rh", "Rh", "Rh", "Pb", "Pb", "Pb", "Pb", "Pb", "Pb", "Pb", "Pb", "Pb", "Pb", "Rh", "Rh", "Rh", "Rh", "Rh", "Pb", "Pb", "Pb", "Pb", "Pb", "Rh", "Rh", "Rh", "Rh", "Rh", "Rh", "Rh", "Rh", "Rh", "Rh", "Pb", "Pb", "Pb", "Pb", "Pb"], "cartesian_positions_angstrom": [[1.776, 3.723, -14.102], [-12.197, 13.388, -13.985], [-6.474, 8.075, -14.109], [-2.922, 5.016, -13.977], [-0.624, 2.301, -14.118], [-9.628, 10.948, -14.013], [-7.609, 12.787, -13.914], [-4.459, 9.88, -13.982], [-10.904, 15.964, -13.788], [-1.098, 7.107, -13.743], [-14.782, 14.986, -12.961], [-2.445, 9.129, -12.229], [-6.52, 10.954, -12.166], [-9.206, 13.926, -12.089], [-13.368, 17.392, -11.988], [-11.857, 15.636, -11.685], [0.739, 4.616, -11.702], [-0.181, 7.26, -11.533], [-7.816, 8.085, -11.645], [-2.045, 5.825, -11.444], [-6.401, 13.728, -11.285], [-4.984, 8.861, -11.187], [-9.746, 16.559, -11.147], [-11.221, 11.91, -10.957], [-1.764, 3.082, -10.694], [-4.156, 6.726, -10.816], [0.239, 1.95, -10.398], [-11.753, 17.798, -10.264], [-11.141, 13.969, -10.128], [-13.762, 15.416, -10.03], [-3.84, 10.442, -9.862], [-8.369, 9.417, -9.845], [-3.829, 4.75, -9.586], [-1.604, 5.736, -9.123], [-6.951, 13.482, -9.028], [-5.927, 9.44, -9.035], [1.462, 5.791, -8.823], [0.054, 3.883, -8.692], [-13.045, 13.279, -8.92], [-5.736, 5.9, -8.732], [-9.4, 13.298, -8.687], [1.992, 2.022, -8.625], [-7.476, 11.263, -8.439], [-5.197, 11.626, -8.079], [-9.82, 11.298, -7.521], [-1.857, 7.642, -7.624], [-2.124, 3.875, -7.593], [-13.427, 15.311, -7.539], [-9.577, 15.307, -7.445], [-5.673, 7.769, -7.367], [2.0, 4.021, -7.314], [-3.82, 11.554, -6.134], [-7.84, 11.493, -6.132], [-3.905, 3.86, -6.097], [-3.729, 7.699, -6.122], [0.108, -0.012, -6.099], [-0.044, 3.852, -6.136], [-7.728, 15.396, -6.032], [-11.528, 15.379, -6.144], [-7.693, 9.616, -4.76], [-7.693, 13.462, -4.76], [-3.846, 5.77, -4.76], [-3.846, 9.616, -4.76], [0.0, 1.923, -4.76], [0.0, 5.77, -4.76], [-11.539, 13.462, -4.76], [-11.539, 17.309, -4.76], [-1.923, 9.616, -3.4], [-5.77, 9.616, -3.4], [-1.923, 1.923, -3.4], [-1.923, 5.77, -3.4], [-13.462, 13.462, -3.4], [1.923, 1.923, -3.4], [-9.616, 9.616, -3.4], [-9.616, 13.462, -3.4], [-5.77, 7.693, -2.04], [-5.77, 11.539, -2.04], [-1.923, 3.846, -2.04], [-1.923, 7.693, -2.04], [-13.462, 15.386, -2.04], [1.923, 3.846, -2.04], [-9.616, 11.539, -2.04], [-9.616, 15.386, -2.04], [-3.846, 3.846, -0.68], [-3.846, 7.693, -0.68], [0.0, 0.0, -0.68], [0.0, 3.846, -0.68], [-7.693, 15.386, -0.68], [-11.539, 15.386, -0.68], [-7.693, 7.693, -0.68], [-7.693, 11.539, -0.68], [-3.846, 5.77, 0.68], [-3.846, 9.616, 0.68], [0.0, 1.923, 0.68], [0.0, 5.77, 0.68], [-11.539, 13.462, 0.68], [-11.539, 17.309, 0.68], [-7.693, 9.616, 0.68], [-7.693, 13.462, 0.68], [-1.923, 1.923, 2.04], [-1.923, 5.77, 2.04], [-13.462, 13.462, 2.04], [1.923, 1.923, 2.04], [-9.616, 9.616, 2.04], [-9.616, 13.462, 2.04], [-1.923, 9.616, 2.04], [-5.77, 9.616, 2.04], [-1.923, 3.846, 3.4], [-1.923, 7.693, 3.4], [-13.462, 15.386, 3.4], [1.923, 3.846, 3.4], [-9.616, 11.539, 3.4], [-9.616, 15.386, 3.4], [-5.77, 7.693, 3.4], [-5.77, 11.539, 3.4], [0.0, 0.0, 4.76], [0.0, 3.846, 4.76], [-7.693, 15.386, 4.76], [-11.539, 15.386, 4.76], [-7.693, 7.693, 4.76], [-7.693, 11.539, 4.76], [-3.846, 3.846, 4.76], [-3.846, 7.693, 4.76], [0.034, 1.93, 6.15], [-0.025, 5.78, 6.154], [-11.513, 13.445, 6.123], [-11.435, 17.299, 6.086], [-7.683, 9.582, 6.101], [-7.71, 13.466, 6.104], [-3.88, 5.775, 6.164], [-3.892, 9.656, 6.11], [-9.6, 13.491, 7.489], [-9.543, 17.266, 7.516], [-5.771, 13.441, 7.431], [-1.928, 1.927, 7.504], [-1.955, 5.878, 7.563], [-5.809, 9.485, 7.505], [-5.862, 6.016, 7.519], [-13.346, 17.181, 7.417], [2.46, 3.728, 8.631], [-6.16, 11.501, 8.683], [-9.548, 11.5, 8.781], [-2.649, 7.887, 8.804], [-9.633, 15.365, 8.93], [-13.165, 15.331, 8.867], [-2.17, 3.911, 8.852], [-5.49, 7.798, 9.175], [-3.389, 10.149, 9.73], [0.268, 0.494, 10.203], [-0.36, 7.312, 9.802], [-7.602, 14.884, 10.122], [1.432, 5.314, 10.077], [0.969, 2.884, 10.394], [-11.427, 15.176, 10.527], [-7.873, 11.288, 10.435], [-10.492, 13.088, 10.991], [-5.618, 13.226, 10.666], [-11.407, 17.441, 10.713], [-5.559, 10.41, 10.693], [-7.248, 8.709, 10.703], [-3.757, 6.988, 10.771], [-5.455, 5.175, 10.809], [-2.778, 4.958, 11.426], [-1.202, 3.288, 11.0], [-9.016, 16.416, 11.421], [2.538, 4.224, 12.058], [-0.495, 5.636, 11.506], [-8.252, 13.321, 11.752], [-13.244, 17.205, 12.122], [-5.6, 7.889, 12.09], [-13.481, 14.892, 11.608], [-6.421, 11.825, 12.437], [-0.578, 7.819, 12.796], [-3.515, 9.725, 12.721], [-9.86, 14.715, 12.908], [1.406, 6.163, 12.784], [-9.665, 11.145, 13.223], [-2.727, 6.355, 13.823], [0.255, 3.332, 13.757], [-6.218, 9.114, 13.96], [-11.088, 17.19, 13.934], [-12.172, 14.628, 13.452], [-6.946, 11.224, 14.556], [-9.901, 14.582, 15.238], [-4.291, 8.343, 15.003], [-2.777, 3.153, 15.45], [-11.819, 12.645, 15.388], [-8.685, 8.963, 15.425], [0.715, 0.6, 15.528], [-5.707, 6.046, 15.513], [-5.345, 9.848, 16.919], [-8.32, 12.869, 16.594], [-11.464, 16.032, 16.928], [0.889, 3.699, 16.846], [-2.216, 6.664, 16.917], [-6.002, 12.245, 18.036], [-8.883, 15.427, 17.798], [3.458, 3.198, 17.708], [0.231, 6.113, 17.972], [-2.876, 9.151, 18.008], [-7.893, 10.348, 17.6], [-10.777, 13.541, 17.93], [1.551, 1.268, 18.093], [-1.685, 4.14, 17.729], [-4.749, 7.254, 17.797], [-7.225, 7.925, 18.726], [-10.263, 11.0, 18.671], [-13.347, 14.051, 18.747], [-1.048, 1.742, 18.789], [-4.132, 4.798, 18.802], [-6.774, 11.482, 20.52], [-9.845, 14.404, 20.393], [2.338, 2.113, 20.541], [-0.647, 5.148, 20.399], [-3.756, 8.332, 20.457], [-8.676, 9.56, 20.397], [-11.806, 12.499, 20.415], [0.43, 0.113, 20.475], [-2.563, 3.33, 20.501], [-5.616, 6.426, 20.397], [-7.18, 7.989, 22.056], [-10.23, 11.015, 22.105], [-13.382, 14.018, 22.101], [-1.117, 1.666, 22.113], [-4.197, 4.764, 22.164], [-7.645, 10.551, 22.93], [-10.871, 13.477, 22.989], [1.393, 1.101, 23.044], [-1.765, 4.058, 23.185], [-4.728, 7.377, 22.939], [-5.701, 12.487, 23.171], [-8.946, 15.346, 22.907], [3.292, 3.019, 23.01], [0.136, 5.989, 22.867], [-2.832, 9.274, 22.869], [-5.229, 9.956, 24.042], [-8.288, 12.928, 24.024], [-11.442, 15.956, 23.95], [0.78, 3.6, 24.02], [-2.306, 6.613, 23.9]]}}, {"contact_face": "(10-11)", "contact_strains_percent": [-4.6, -4.7], "area_angstrom2": 103.6, "formula": "Pb36Rh46Si125", "electron_barrier_eV": 0.78, "hole_barrier_eV": 0.33, "interface_energy_J_per_m2": -0.27, "rough_electron_barriers_at_the_semiconductors_upper_and_lower_faces_from_the_field_in_its_middle_eV": [0.84, 0.73], "k_mesh": [6, 2, 1], "largest_force_eV_per_angstrom": 0.107, "relaxation_settled": true, "thickest_mixed_layer_angstrom": 2.0, "contact_atoms": 82, "contact_atoms_over_3.6_angstrom_from_the_semiconductors": 44, "structure_from_the_learned_potential": {"lattice_angstrom": [[3.846, 3.846, 0.0], [-15.386, 11.539, 0.0], [-5.289, 3.63, 39.405]], "species": ["Pb", "Pb", "Pb", "Pb", "Pb", "Pb", "Rh", "Rh", "Rh", "Pb", "Pb", "Pb", "Si", "Si", "Si", "Si", "Rh", "Si", "Si", "Rh", "Rh", "Rh", "Rh", "Si", "Rh", "Rh", "Rh", "Si", "Si", "Si", "Si", "Si", "Si", "Si", "Si", "Si", "Si", "Si", "Si", "Si", "Si", "Si", "Si", "Si", "Si", "Si", "Si", "Si", "Si", "Si", "Si", "Si", "Si", "Si", "Si", "Si", "Si", "Si", "Si", "Si", "Si", "Si", "Si", "Si", "Si", "Si", "Si", "Si", "Si", "Si", "Si", "Si", "Si", "Si", "Si", "Si", "Si", "Si", "Si", "Si", "Si", "Si", "Si", "Si", "Si", "Si", "Si", "Si", "Si", "Si", "Si", "Si", "Si", "Si", "Si", "Si", "Si", "Si", "Si", "Si", "Si", "Si", "Si", "Si", "Si", "Si", "Si", "Si", "Si", "Si", "Si", "Si", "Si", "Si", "Si", "Si", "Si", "Si", "Si", "Si", "Si", "Si", "Si", "Si", "Si", "Si", "Si", "Si", "Si", "Si", "Si", "Si", "Si", "Si", "Si", "Rh", "Rh", "Si", "Si", "Si", "Si", "Rh", "Si", "Rh", "Si", "Rh", "Rh", "Si", "Si", "Rh", "Si", "Si", "Rh", "Rh", "Pb", "Pb", "Pb", "Rh", "Pb", "Rh", "Pb", "Pb", "Pb", "Pb", "Pb", "Rh", "Rh", "Rh", "Rh", "Rh", "Rh", "Pb", "Pb", "Pb", "Rh", "Rh", "Rh", "Pb", "Pb", "Pb", "Pb", "Pb", "Pb", "Rh", "Rh", "Rh", "Rh", "Rh", "Rh", "Pb", "Pb", "Pb", "Rh", "Rh", "Rh", "Pb", "Pb", "Pb", "Pb", "Pb", "Pb", "Rh", "Rh", "Rh", "Rh", "Rh", "Rh"], "cartesian_positions_angstrom": [[-6.02, 8.945, -15.14], [0.458, 6.303, -15.246], [0.086, 2.854, -15.271], [-12.787, 11.367, -14.846], [-6.475, 5.336, -14.972], [-8.971, 11.96, -14.936], [-11.206, 13.49, -14.094], [-8.135, 7.432, -13.994], [-1.638, 4.541, -14.069], [-3.66, 6.256, -13.866], [-9.939, 9.326, -13.459], [2.681, 4.248, -13.617], [-12.972, 13.182, -12.388], [-5.037, 9.693, -12.51], [-0.06, 5.29, -12.557], [-9.874, 13.157, -12.186], [0.262, 2.881, -12.354], [-2.158, 3.179, -12.265], [-6.936, 8.319, -12.066], [-6.538, 5.972, -12.064], [-7.962, 11.95, -11.878], [-11.522, 11.432, -11.87], [-4.276, 7.583, -11.615], [-1.969, 7.616, -11.412], [-14.607, 11.486, -11.773], [-2.322, 5.31, -11.119], [-3.761, 2.744, -10.53], [-7.714, 9.953, -10.47], [-4.549, 5.561, -10.432], [-11.556, 9.7, -10.236], [-0.206, 4.211, -10.347], [-11.478, 13.416, -10.268], [0.114, 1.697, -10.232], [-3.895, 9.307, -10.029], [-9.568, 9.644, -8.966], [-5.904, 9.732, -8.932], [-1.964, 1.934, -9.023], [-1.722, 5.771, -8.893], [-13.392, 13.451, -8.829], [-9.594, 13.465, -8.819], [-5.912, 5.728, -8.603], [-9.611, 7.758, -7.523], [1.921, 3.887, -7.541], [-5.827, 7.793, -7.496], [-9.595, 11.518, -7.511], [-1.866, 3.815, -7.546], [-13.44, 11.541, -7.461], [-1.938, 7.614, -7.399], [-7.682, 11.547, -6.136], [-3.894, 7.684, -6.112], [-7.721, 7.707, -6.116], [0.021, 3.84, -6.133], [-3.799, 3.839, -6.134], [-11.51, 11.529, -6.123], [-0.007, 0.017, -6.139], [-11.539, 9.616, -4.76], [-3.846, 9.616, -4.76], [-7.693, 9.616, -4.76], [0.0, 5.77, -4.76], [-3.846, 5.77, -4.76], [-11.539, 13.462, -4.76], [0.0, 1.923, -4.76], [-5.77, 9.616, -3.4], [-1.923, 5.77, -3.4], [-5.77, 5.77, -3.4], [1.923, 1.923, -3.4], [-1.923, 1.923, -3.4], [-9.616, 9.616, -3.4], [-9.616, 13.462, -3.4], [-9.616, 7.693, -2.04], [-1.923, 7.693, -2.04], [-5.77, 7.693, -2.04], [1.923, 3.846, -2.04], [-1.923, 3.846, -2.04], [-9.616, 11.539, -2.04], [-13.462, 11.539, -2.04], [-3.846, 7.693, -0.68], [0.0, 3.846, -0.68], [-3.846, 3.846, -0.68], [-11.539, 11.539, -0.68], [0.0, 0.0, -0.68], [-7.693, 7.693, -0.68], [-7.693, 11.539, -0.68], [-3.846, 9.616, 0.68], [0.0, 5.77, 0.68], [-3.846, 5.77, 0.68], [-11.539, 13.462, 0.68], [0.0, 1.923, 0.68], [-7.693, 9.616, 0.68], [-11.539, 9.616, 0.68], [-1.923, 5.77, 2.04], [1.923, 1.923, 2.04], [-1.923, 1.923, 2.04], [-9.616, 9.616, 2.04], [-9.616, 13.462, 2.04], [-5.77, 5.77, 2.04], [-5.77, 9.616, 2.04], [-1.923, 7.693, 3.4], [1.923, 3.846, 3.4], [-1.923, 3.846, 3.4], [-9.616, 11.539, 3.4], [-13.462, 11.539, 3.4], [-5.77, 7.693, 3.4], [-9.616, 7.693, 3.4], [0.0, 3.846, 4.76], [-11.539, 11.539, 4.76], [0.0, 0.0, 4.76], [-7.693, 7.693, 4.76], [-7.693, 11.539, 4.76], [-3.846, 3.846, 4.76], [-3.846, 7.693, 4.76], [0.063, 5.784, 6.084], [-11.57, 13.447, 6.158], [0.076, 1.92, 6.066], [-7.708, 9.61, 6.174], [-11.591, 9.623, 6.187], [-3.862, 5.763, 6.074], [-3.865, 9.624, 6.169], [-1.909, 5.714, 7.331], [-1.81, 1.997, 7.387], [-5.734, 5.792, 7.49], [-13.492, 13.408, 7.543], [-9.647, 9.6, 7.563], [-9.701, 13.491, 7.588], [-5.789, 9.61, 7.599], [-1.802, 7.605, 8.651], [1.846, 3.939, 8.702], [-1.582, 3.916, 8.793], [-9.761, 11.528, 8.931], [-9.711, 7.686, 8.98], [-5.615, 7.663, 8.958], [-13.864, 11.546, 9.049], [-3.64, 3.26, 9.75], [-3.566, 7.549, 10.193], [-11.781, 11.322, 10.251], [0.223, 4.518, 10.358], [3.372, 4.044, 10.443], [-7.857, 11.608, 10.45], [-6.972, 7.227, 10.868], [0.277, 2.304, 10.997], [-4.03, 5.352, 11.11], [-9.244, 7.784, 11.263], [-11.76, 13.418, 11.338], [-7.036, 9.458, 11.587], [-1.727, 5.176, 11.586], [-6.298, 5.145, 11.81], [-11.484, 9.646, 11.89], [1.865, 5.279, 11.993], [-9.204, 10.073, 12.064], [-3.847, 2.938, 12.056], [-4.754, 9.406, 12.166], [-9.754, 12.682, 12.343], [1.894, 2.922, 12.581], [-0.952, 3.376, 12.809], [0.364, 0.783, 13.799], [-6.613, 11.443, 13.784], [-2.053, 6.979, 13.837], [-9.871, 11.1, 14.034], [-5.385, 6.423, 14.118], [-3.998, 8.81, 14.279], [-7.551, 8.563, 14.495], [-11.945, 13.054, 14.665], [-2.86, 3.864, 14.889], [0.69, 4.238, 14.946], [-12.383, 9.842, 14.942], [-5.332, 4.452, 16.189], [1.19, 1.851, 16.351], [-7.887, 10.927, 16.113], [-3.408, 6.365, 16.074], [3.111, 3.758, 16.23], [-9.855, 9.013, 16.16], [-4.026, 8.951, 17.016], [-1.256, 2.352, 17.318], [-10.259, 11.444, 17.261], [-5.786, 10.696, 17.937], [-3.082, 4.211, 17.832], [-12.033, 13.206, 18.033], [-7.675, 8.761, 17.926], [-1.167, 6.102, 17.83], [-13.936, 11.236, 17.993], [-4.972, 6.089, 18.368], [1.513, 3.462, 18.592], [-11.39, 8.701, 18.52], [-7.361, 6.528, 19.53], [-0.911, 3.888, 19.675], [-9.867, 12.958, 19.785], [-5.395, 8.453, 19.576], [0.974, 5.86, 19.616], [-11.772, 11.045, 19.772], [-5.923, 10.885, 20.754], [-3.393, 4.404, 20.687], [-12.259, 13.474, 20.921], [-11.544, 8.864, 21.565], [-5.21, 6.2, 21.346], [1.331, 3.757, 21.512], [-9.668, 10.837, 21.599], [-3.313, 8.167, 21.392], [-0.67, 1.875, 21.554], [-6.994, 8.116, 21.841], [-0.574, 5.505, 21.932], [-13.362, 10.747, 22.078], [-9.316, 8.542, 23.189], [-2.958, 5.748, 23.002], [-11.863, 15.111, 23.345], [-7.393, 10.436, 23.207], [-5.091, 3.951, 23.201], [-13.846, 13.149, 23.325]]}, "structure_relaxed_in_r2scan": {"lattice_angstrom": [[3.846, 3.846, 0.0], [-15.386, 11.539, 0.0], [-5.289, 3.679, 39.431]], "species": ["Pb", "Pb", "Pb", "Pb", "Pb", "Pb", "Rh", "Rh", "Rh", "Pb", "Pb", "Pb", "Si", "Si", "Si", "Si", "Rh", "Si", "Si", "Rh", "Rh", "Rh", "Rh", "Si", "Rh", "Rh", "Rh", "Si", "Si", "Si", "Si", "Si", "Si", "Si", "Si", "Si", "Si", "Si", "Si", "Si", "Si", "Si", "Si", "Si", "Si", "Si", "Si", "Si", "Si", "Si", "Si", "Si", "Si", "Si", "Si", "Si", "Si", "Si", "Si", "Si", "Si", "Si", "Si", "Si", "Si", "Si", "Si", "Si", "Si", "Si", "Si", "Si", "Si", "Si", "Si", "Si", "Si", "Si", "Si", "Si", "Si", "Si", "Si", "Si", "Si", "Si", "Si", "Si", "Si", "Si", "Si", "Si", "Si", "Si", "Si", "Si", "Si", "Si", "Si", "Si", "Si", "Si", "Si", "Si", "Si", "Si", "Si", "Si", "Si", "Si", "Si", "Si", "Si", "Si", "Si", "Si", "Si", "Si", "Si", "Si", "Si", "Si", "Si", "Si", "Si", "Si", "Si", "Si", "Si", "Si", "Si", "Si", "Si", "Si", "Si", "Rh", "Rh", "Si", "Si", "Si", "Si", "Rh", "Si", "Rh", "Si", "Rh", "Rh", "Si", "Si", "Rh", "Si", "Si", "Rh", "Rh", "Pb", "Pb", "Pb", "Rh", "Pb", "Rh", "Pb", "Pb", "Pb", "Pb", "Pb", "Rh", "Rh", "Rh", "Rh", "Rh", "Rh", "Pb", "Pb", "Pb", "Rh", "Rh", "Rh", "Pb", "Pb", "Pb", "Pb", "Pb", "Pb", "Rh", "Rh", "Rh", "Rh", "Rh", "Rh", "Pb", "Pb", "Pb", "Rh", "Rh", "Rh", "Pb", "Pb", "Pb", "Pb", "Pb", "Pb", "Rh", "Rh", "Rh", "Rh", "Rh", "Rh"], "cartesian_positions_angstrom": [[-6.094, 9.013, -15.059], [0.439, 6.35, -15.185], [0.11, 2.861, -15.289], [-12.994, 11.425, -14.76], [-6.457, 5.346, -14.97], [-9.051, 11.94, -15.037], [-11.237, 13.445, -14.067], [-8.164, 7.474, -13.94], [-1.596, 4.546, -14.045], [-3.643, 6.276, -13.911], [-10.036, 9.328, -13.567], [2.656, 4.245, -13.573], [-12.974, 13.211, -12.292], [-5.01, 9.688, -12.505], [-0.03, 5.304, -12.53], [-9.878, 13.086, -12.183], [0.239, 2.866, -12.338], [-2.16, 3.214, -12.241], [-6.952, 8.364, -12.038], [-6.526, 6.03, -12.05], [-7.885, 12.042, -11.797], [-11.547, 11.401, -11.888], [-4.235, 7.611, -11.621], [-1.919, 7.647, -11.5], [-14.64, 11.436, -11.763], [-2.32, 5.352, -11.104], [-3.776, 2.773, -10.546], [-7.723, 10.004, -10.453], [-4.54, 5.594, -10.428], [-11.555, 9.776, -10.163], [-0.194, 4.229, -10.318], [-11.483, 13.37, -10.234], [0.098, 1.691, -10.216], [-3.876, 9.314, -10.033], [-9.556, 9.665, -8.944], [-5.894, 9.744, -8.946], [-1.977, 1.907, -9.013], [-1.736, 5.731, -8.876], [-13.403, 13.439, -8.818], [-9.606, 13.471, -8.787], [-5.901, 5.721, -8.594], [-9.602, 7.76, -7.523], [1.917, 3.873, -7.534], [-5.816, 7.793, -7.504], [-9.584, 11.526, -7.483], [-1.885, 3.788, -7.533], [-13.454, 11.543, -7.442], [-1.922, 7.602, -7.395], [-7.668, 11.552, -6.127], [-3.888, 7.683, -6.118], [-7.71, 7.708, -6.12], [0.017, 3.834, -6.13], [-3.799, 3.833, -6.119], [-11.514, 11.528, -6.117], [-0.018, 0.015, -6.127], [-11.539, 9.616, -4.76], [-3.846, 9.616, -4.76], [-7.693, 9.616, -4.76], [0.0, 5.77, -4.76], [-3.846, 5.77, -4.76], [-11.539, 13.462, -4.76], [0.0, 1.923, -4.76], [-5.77, 9.616, -3.4], [-1.923, 5.77, -3.4], [-5.77, 5.77, -3.4], [1.923, 1.923, -3.4], [-1.923, 1.923, -3.4], [-9.616, 9.616, -3.4], [-9.616, 13.462, -3.4], [-9.616, 7.693, -2.04], [-1.923, 7.693, -2.04], [-5.77, 7.693, -2.04], [1.923, 3.846, -2.04], [-1.923, 3.846, -2.04], [-9.616, 11.539, -2.04], [-13.462, 11.539, -2.04], [-3.846, 7.693, -0.68], [0.0, 3.846, -0.68], [-3.846, 3.846, -0.68], [-11.539, 11.539, -0.68], [0.0, 0.0, -0.68], [-7.693, 7.693, -0.68], [-7.693, 11.539, -0.68], [-3.846, 9.616, 0.68], [0.0, 5.77, 0.68], [-3.846, 5.77, 0.68], [-11.539, 13.462, 0.68], [0.0, 1.923, 0.68], [-7.693, 9.616, 0.68], [-11.539, 9.616, 0.68], [-1.923, 5.77, 2.04], [1.923, 1.923, 2.04], [-1.923, 1.923, 2.04], [-9.616, 9.616, 2.04], [-9.616, 13.462, 2.04], [-5.77, 5.77, 2.04], [-5.77, 9.616, 2.04], [-1.923, 7.693, 3.4], [1.923, 3.846, 3.4], [-1.923, 3.846, 3.4], [-9.616, 11.539, 3.4], [-13.462, 11.539, 3.4], [-5.77, 7.693, 3.4], [-9.616, 7.693, 3.4], [0.0, 3.846, 4.76], [-11.539, 11.539, 4.76], [0.0, 0.0, 4.76], [-7.693, 7.693, 4.76], [-7.693, 11.539, 4.76], [-3.846, 3.846, 4.76], [-3.846, 7.693, 4.76], [0.051, 5.782, 6.081], [-11.571, 13.451, 6.153], [0.068, 1.92, 6.065], [-7.694, 9.612, 6.154], [-11.582, 9.621, 6.18], [-3.865, 5.758, 6.071], [-3.857, 9.622, 6.156], [-1.916, 5.696, 7.332], [-1.818, 2.016, 7.384], [-5.738, 5.768, 7.48], [-13.493, 13.409, 7.544], [-9.621, 9.604, 7.541], [-9.696, 13.492, 7.571], [-5.776, 9.591, 7.573], [-1.814, 7.586, 8.649], [1.824, 3.946, 8.683], [-1.603, 3.913, 8.816], [-9.762, 11.527, 8.906], [-9.74, 7.68, 8.928], [-5.612, 7.647, 8.935], [-13.86, 11.543, 9.021], [-3.663, 3.245, 9.77], [-3.57, 7.542, 10.19], [-11.782, 11.305, 10.222], [0.214, 4.512, 10.371], [3.376, 4.002, 10.396], [-7.844, 11.634, 10.405], [-7.024, 7.19, 10.827], [0.209, 2.281, 10.962], [-4.063, 5.363, 11.19], [-9.297, 7.781, 11.234], [-11.764, 13.419, 11.345], [-7.038, 9.424, 11.443], [-1.735, 5.175, 11.615], [-6.357, 5.133, 11.796], [-11.487, 9.665, 11.852], [1.855, 5.251, 12.012], [-9.134, 10.084, 12.029], [-3.87, 2.936, 12.07], [-4.806, 9.419, 12.152], [-9.736, 12.79, 12.405], [1.84, 2.894, 12.495], [-0.995, 3.345, 12.817], [0.358, 0.833, 13.831], [-6.36, 11.656, 13.855], [-2.109, 6.976, 13.816], [-9.918, 11.095, 13.947], [-5.434, 6.417, 14.12], [-4.04, 8.841, 14.297], [-7.31, 8.81, 14.445], [-11.981, 13.06, 14.685], [-2.883, 3.853, 14.865], [0.718, 4.159, 14.919], [-12.349, 9.816, 15.044], [-5.365, 4.43, 16.181], [1.18, 1.844, 16.413], [-7.88, 11.036, 16.023], [-3.451, 6.354, 16.034], [3.123, 3.762, 16.208], [-9.767, 9.097, 16.26], [-4.038, 8.941, 17.023], [-1.28, 2.348, 17.323], [-10.218, 11.499, 17.327], [-5.82, 10.679, 17.92], [-3.074, 4.247, 17.784], [-12.02, 13.236, 18.092], [-7.658, 8.753, 17.932], [-1.199, 6.119, 17.798], [-13.9, 11.234, 18.01], [-5.004, 6.082, 18.35], [1.502, 3.485, 18.591], [-11.366, 8.728, 18.539], [-7.377, 6.557, 19.506], [-0.926, 3.808, 19.708], [-9.854, 12.978, 19.823], [-5.375, 8.444, 19.563], [0.863, 5.868, 19.54], [-11.756, 11.058, 19.807], [-5.918, 10.892, 20.755], [-3.395, 4.432, 20.587], [-12.271, 13.513, 20.932], [-11.546, 8.873, 21.622], [-5.236, 6.169, 21.345], [1.33, 3.842, 21.518], [-9.654, 10.839, 21.584], [-3.326, 8.153, 21.32], [-0.656, 1.898, 21.552], [-6.968, 8.134, 21.818], [-0.613, 5.601, 21.886], [-13.381, 10.753, 22.083], [-9.274, 8.567, 23.155], [-3.009, 5.66, 22.962], [-11.89, 15.2, 23.418], [-7.365, 10.46, 23.238], [-5.309, 3.974, 23.312], [-13.834, 13.165, 23.266]]}}], "notes_on_the_results": {"notes": ["in all of its cells the two crystals have mixed, so the interface isn't abrupt: the barrier there is that of the mixed layer found, and not of the contact's own crystal and face, and the interface energy includes the heat of that reaction, as far as this thin cell and short search let it go", "the search could add or remove atoms at the chemical potentials given, as if from a reservoir, and the interface energy includes what that gained; had the two crystals been their only source, with pure elements left over, the same cells would give −0.20 J/m², or less if those elements reacted in turn"]}, "run_times": ["structure search with the learned potential PET-MAD, 4 runs (144 to 240 atoms): 914 to 1,633 s each on 16 vCPUs (AMD EPYC).", "r²SCAN relaxation in our DFT code (240 atoms): 875 s on 60 vCPUs (AMD EPYC).", "r²SCAN single point in our DFT code (240 atoms): 1,109 s on 60 vCPUs (AMD EPYC).", "r²SCAN relaxation in our DFT code (207 atoms): 607 s on 16 vCPUs (AMD EPYC).", "r²SCAN single point in our DFT code (207 atoms): 171 s on 60 vCPUs (Intel Xeon)."]}